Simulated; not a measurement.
{"formula": "C3H8N4O2S", "space_group": "P2_1/c", "property": "orbital make-up of the electronic states", "method": {"name": "r²SCAN+rVV10, with Löwdin's projections of the states", "program": "our DFT code", "known_error": "In our tests on 61 crystals, our DFT code and VASP agreed within 0.05 eV on a centre and 1 point on a share nine times in ten, but another choice of orbitals often changes a share by 10 to 60% of itself, and typically moves a centre by 0.1 eV, or by 0.3 for an early metal's d and 0.7 for a metal's p."}, "notes": ["Our DFT code projects the states on free atoms' orbitals, made orthogonal by Löwdin's method, and our own script averages over energy, so counts and shares are approximate.", "A shell's centre is the mean energy of the middle 80% of its filled states, over all its element's atoms, and its marks are the means around their 10% and 90% points. Its count includes its share of the bonds, so a formally empty shell has one too.", "Energies are from the valence-band top, and states are counted down to −12 eV. A shell may have gaps between its marks, so its centre is a mean and needn't be a level. Weight in a distant band can pull a mark far out, and the centre too.", "The shares of the highest filled and the lowest empty state are means over any states that are degenerate with them. Those within 0.3 eV can differ, since a flatter band nearby can outweigh that state.", "The rest of the states lies in shells that aren't named, such as most elements' outer s, or in no orbital, as between the atoms.", "The remaining notes are on the crystal's structure and ground state.", "In a crystal of molecules, the gap in r²SCAN+rVV10 was typically 35 to 45% narrower than by G₀W₀ in our tests."], "caution": "Some of these results are doubtful; see the notes after them.", "structure": {"cell": {"a": 12.775, "b": 5.393, "c": 11.325, "beta": 115.89}, "sites": [["C", "4e", 0.0868, 0.2327, 0.0482], ["C", "4e", 0.2264, 0.6688, 0.2996], ["C", "4e", 0.3532, 0.1917, 0.9113], ["H", "4e", 0.041, 0.1452, 0.4623], ["H", "4e", 0.0882, 0.7381, 0.3433], ["H", "4e", 0.1061, 0.5534, 0.7348], ["H", "4e", 0.2147, 0.0629, 0.9357], ["H", "4e", 0.2512, 0.6052, 0.6715], ["H", "4e", 0.3108, 0.1677, 0.5514], ["H", "4e", 0.3547, 0.6474, 0.2438], ["H", "4e", 0.4285, 0.0232, 0.5401], ["O", "4e", 0.0436, 0.2037, 0.1271], ["O", "4e", 0.1802, 0.1338, 0.0587], ["N", "4e", 0.1346, 0.7081, 0.7938], ["N", "4e", 0.2616, 0.0305, 0.8818], ["N", "4e", 0.2802, 0.7386, 0.229], ["N", "4e", 0.3615, 0.1463, 0.5035], ["S", "4e", 0.4451, 0.1949, 0.8408]], "relaxed_in": "r²SCAN+rVV10", "starting_structure": "a measured one from the Crystallography Open Database"}, "values": {"filled_shells": {"C 2p": {"electrons_per_atom": 1.8, "centre_eV": -6.25, "lower_mark_eV": -9.4, "upper_mark_eV": -4.2}, "H 1s": {"electrons_per_atom": 0.5, "centre_eV": -7.74, "lower_mark_eV": -10.0, "upper_mark_eV": -3.2}, "O 2p": {"electrons_per_atom": 4.7, "centre_eV": -3.19, "lower_mark_eV": -7.5, "upper_mark_eV": -1.0}, "N 2p": {"electrons_per_atom": 3.8, "centre_eV": -5.54, "lower_mark_eV": -9.6, "upper_mark_eV": -1.2}, "S 3p": {"electrons_per_atom": 4.4, "centre_eV": -1.2, "lower_mark_eV": -4.7, "upper_mark_eV": -0.1}}, "shares_within_0.3_eV_of_the_valence_band_top_percent": {"S 3p": 78, "N 2p": 15, "O 2p": 2, "C 2p": 2, "H 1s": 1, "the rest": 2}, "shares_within_0.3_eV_of_the_conduction_band_bottom_percent": {"C 2p": 48, "N 2p": 28, "S 3p": 13, "H 1s": 1, "the rest": 10}, "shares_of_the_highest_filled_state_percent": {"S 3p": 77, "N 2p": 18, "C 2p": 3, "O 2p": 1, "the rest": 1}, "shares_of_the_lowest_empty_state_percent": {"C 2p": 48, "N 2p": 28, "S 3p": 12, "H 1s": 1, "the rest": 10}}, "ground_state": {"method": "r²SCAN+rVV10", "program": "our DFT code", "energy_above_hull_meV_per_atom": 76, "magnetic_order": "none"}, "notes_on_the_results": {"notes": ["What a shell has below the lowest energy that is counted, as in the 2s bands of N, O and F, is left out, so its count can be short. That limit may run through a band here, so the marks and centres of H 1s may depend on it."]}, "run_times": {"this_property": ["Our DFT code, r²SCAN+rVV10 single point with density of states (72 atoms, 45 k-points, 330-point k-mesh for the density of states): 2.3 min on 16 vCPUs (Intel Xeon)."]}}